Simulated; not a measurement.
{"formula": "MnIrPdAl", "space_group": "I-4m2", "property": "magnetic moments under pressure", "method": {"name": "r²SCAN, from cells of slightly less and more volume with the shape and atoms relaxed, at 0 K", "program": "dft", "known_error": "In our tests of r²SCAN on three strongly magnetic metals, the net moment's fall with pressure was within 12% of the measured one in two of them, but three times too small in YFe₂, and in 29 crystals whose d ln m/d ln V was 1 or more, another meta-GGA found no magnetic order in half, and typically differed by a factor of two in the rest."}, "notes": ["The values leave out spin–orbit coupling.", "The remaining notes are on the crystal's structure and ground state.", "r²SCAN can give a metal moments that are too large, or that the real one lacks, and can choose the wrong order."], "caution": "The crystal's structure or ground state is in some doubt; see the notes after the results.", "values": {"log_moment_slope_with_log_volume": 0.44, "hydrostatic_bulk_modulus_GPa": 195}, "structure": {"cell": {"a": 4.14, "c": 6.56}, "sites": [["Mn", "2a", 0, 0, 0], ["Ir", "2c", 0, 0.5, 0.25], ["Pd", "2d", 0, 0.5, 0.75], ["Al", "2b", 0, 0, 0.5]], "relaxed_in": "r²SCAN", "starting_structure": "a calculated one from the Alexandria database"}, "ground_state": {"method": "r²SCAN", "program": "dft", "energy_above_hull_meV_per_atom": 44, "magnetic_order": "antiferromagnetic"}, "notes_on_the_results": {"notes": ["With 2% less and more volume (steps of 0.02 in ln V), and the shape and atoms relaxed, in the same magnetic order, the pressure changes by +4.08 and −3.71 GPa, which is a bulk modulus of 195 GPa. Each 1% of volume changes a by 0.35% and c by 0.29%.", "The integral of the spin density's size, which is 1.12 μB per atom, changes by −0.89% when squeezed and by +0.87% when stretched, so d ln m/d ln V is 0.44.", "The remaining notes are on the crystal's structure and ground state.", "The crystal's relaxation began in space group F-43m with 4 atoms in the primitive cell, and didn't keep that symmetry.", "Against the structure on which the magnetic orders were first compared, the lowest one's relaxation strains the crystal by up to 7.5%."]}, "run_times": {"this_property": ["r²SCAN relaxation in a fixed cell, 5 runs (8 atoms, 720 k-points, spin-polarised, 1 step): 14 to 22 s each on 16 vCPUs (Intel Xeon), summing to 83 s."]}}